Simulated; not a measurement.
{"formula": "Ti5Ru4Rh", "space_group": "P4/mmm", "property": "Mössbauer parameters", "of": {"nucleus": "99Ru"}, "method": {"name": "r²SCAN", "program": "dft", "known_error": "In our tests its isomer shifts missed 11 measured ones by 0.06 mm/s on average, of a range of 1.9."}, "notes": ["The parameters are for atoms at rest. Velocities are for the γ ray of 89.4 keV. The coupling is eQVzz, for the excited level's tabulated quadrupole moment Q of +231 mb (Stone, IAEA, INDC(NDS)-0833, 2021). A site's number counts its element's sites in the structure's order.", "The isomer shift is against Ru metal, from the density at the nucleus by a straight line that is fitted to the measured shifts of 11 sites. Four of those are complex ions, which we calculated in salts of our own choice. We haven't compared this nucleus's calculated couplings with measured ones."], "structure": {"cell": {"a": 3.075, "c": 15.295}, "sites": [["Ti", "1a", 0, 0, 0], ["Ti", "2g", 0, 0, 0.1992], ["Ti", "2g", 0, 0, 0.3979], ["Ru", "2h", 0.5, 0.5, 0.1001], ["Ru", "2h", 0.5, 0.5, 0.3009], ["Rh", "1d", 0.5, 0.5, 0.5]], "relaxed_in": "r²SCAN", "starting_structure": "a calculated one from the Alexandria database"}, "values": {"sites": {"Ru1": {"isomer_shift_mm_per_s": 0.02, "quadrupole_coupling_mm_per_s": 0.01, "Vzz_1e21_V_per_m2": 0.068, "asymmetry": 0, "Vzz_axis": "along c"}, "Ru2": {"isomer_shift_mm_per_s": 0.03, "quadrupole_coupling_mm_per_s": 0.03, "Vzz_1e21_V_per_m2": 0.34, "asymmetry": 0, "Vzz_axis": "along c"}}, "mean_isomer_shift_mm_per_s": 0.03}, "ground_state": {"method": "r²SCAN", "program": "dft", "energy_above_hull_meV_per_atom": 3, "magnetic_order": "none"}, "notes_on_the_results": {"notes": ["By Löwdin's projections, Ru1's d orbitals hold 7.42 electrons, and dxy + dx²−y² − (dxz + dyz)/2 − dz² is −0.01, with z along the axis of Vzz; Ru2's d orbitals hold 7.43 electrons, and dxy + dx²−y² − (dxz + dyz)/2 − dz² is −0.01, with z along the axis of Vzz. These counts move charge from anions to cations, so they compare only between sites with like neighbours, and to about 0.03 electron. A positive imbalance makes Vzz more positive, but uneven p orbitals, which aren't counted, often outweigh it."]}, "run_times": {"this_property": ["r²SCAN single point with electric field gradients (10 atoms, 2,888 k-points): 16 s on 16 vCPUs (AMD EPYC).", "r²SCAN single point with electric field gradients (10 atoms, 1,350 k-points): 34 s on 4 vCPUs (AMD EPYC).", "r²SCAN single point (10 atoms, 676 k-points): 30 s on 4 vCPUs (AMD EPYC).", "Together these used 8.5 vCPU-minutes."]}}